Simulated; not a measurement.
{"material": "amorphous Sc₀.₉Lu₀.₁O₁.₅ on monolayer WS₂", "family": "amorphous insulators on monolayer channels", "design": {"channel": "WS2", "host": "Sc", "guest": "Lu", "share": 0.1, "nitrogen": 0}, "what": "one periodic stack of amorphous Sc₀.₉Lu₀.₁O₁.₅ and monolayer WS₂, with two interfaces", "formula": "Lu5Sc43W12H8O76S24", "method": "A stack is periodic, with one perfect trigonal prismatic sheet of 12 formula units between the two faces of a film of the insulator. The film was melted and quenched alone by the learned potential PET-MAD, with every mass set to 25 u, and four hydrogens on each face, which extra anions balance (two H₂O in an oxide). Restraints kept it within 21 Å, the anions apart, and each hydrogen on an anion near its face. That potential, with D3's dispersion, laid the sheet on the film and set the stack's height. Then r²SCAN+rVV10 relaxed its atoms for up to about eight steps at Γ, and r²SCAN at one other k-point lined up the sheet and the film's middle by the potentials at their atoms. The insulator's edges are medians over 6 cells of the glass alone, which PET-MAD quenched and r²SCAN relaxed. They are from PBE0 with 1/ε∞ of exact exchange, in one snapshot of PET-MAD's zero-point and 300 K vibrations. The sheet is cut from the 2H crystal, as r²SCAN+rVV10 relaxes that. Its edges are the free sheet's in HSE06, each moved as spin–orbit coupling moves r²SCAN's. The code is our DFT code, but for the crystal, the spin–orbit shifts and the glass's ε∞, which are VASP's.", "check_against_measurements": {"summary": "This method failed its check, against 20 barriers for holes by photoemission on MoS₂ and WS₂ of one or more layers. A change of insulator was 1.31 eV off (root mean square), where 0.5 was allowed and predicting no change gives 1.28. The values were 1.0 eV off, and the worst, one each of TiO₂ and ZnO, 2.5 eV. Three changes of channel on silica were 0.95 eV off, against 0.57. Six conduction edges by internal photoemission were from 0.4 eV too low to 1.4 eV too high. These figures are from before hydrogen was tethered to the anions in the melt. The channel's gap, which the barrier for electrons subtracts, is unchecked, as are the density, the permittivity and the bonds.", "properties": {}}, "caveats": ["The barriers rest on the dipoles of the film's faces, which the potential and the assumed amount of hydrogen set, and the standard errors leave that out. The potential feels no long-range field, and nothing keeps a film unpolarised. So a stack's barriers are for the film's middle, between faces whose own can differ by 2 eV. An insulator that is grown on a sheet may meet it quite differently, and its screening of the sheet's gap isn't included.", "A stack has a gap if r²SCAN gives it over 0.3 eV at its one k-point. The others are averaged in, and the mean is unsound if they are the majority.", "By our own rule, a cell is partly crystallised if its cations' strongest Bragg peak is over half a perfect crystal's. Glassy ones have 0.15 to 0.4 of it, and some lie between.", "The hybrid's gaps of these glasses can miss those of real films by about 2 eV either way. Silica's is 9.9 eV against a measured 8.9 (Afanas'ev and Stesmans, 2000).", "The quick quench leaves defects in some films, such as molecules of water, or silicon with under four anions."], "this_stack": {"electron_barrier_ev": 2.474, "hole_barrier_ev": 1.331, "r2scan_gap_at_one_k_point_ev": 2.241}, "mean_of_all_stacks": {"electron_barrier_ev": 2.48, "hole_barrier_ev": 1.322, "percent_with_a_gap": 93.75}, "partly_crystallised": false, "strongest_bragg_peak_of_the_cations": 0.281, "closest_pair_across_without_hydrogen": {"atoms": "S–Sc", "angstrom": 2.89}, "hydrogens_on_no_anion": 0, "oxygens_with_two_or_more_hydrogens": 0, "quench_ps": 14.1, "structure_from_learned_potential": {"lattice_angstrom": [[10.97, 0.0, 0.0], [-5.485, 9.5, 0.0], [0.0, 0.0, 23.954]], "sites_fractional": [["W", 0.1788, 0.679, 0.0586], ["S", 0.8479, 0.345, 0.995], ["S", 0.8448, 0.3451, 0.1243], ["W", 0.3448, 0.0102, 0.0581], ["S", 0.012, 0.6775, 0.993], ["S", 0.0117, 0.6794, 0.1239], ["W", 0.1787, 0.1783, 0.0583], ["S", 0.8453, 0.8454, 0.9925], ["S", 0.8453, 0.8465, 0.1233], ["W", 0.346, 0.5117, 0.0583], ["S", 0.0124, 0.1786, 0.9934], ["S", 0.0117, 0.1767, 0.124], ["W", 0.5112, 0.8446, 0.0583], ["S", 0.1782, 0.511, 0.9935], ["S", 0.1793, 0.5125, 0.1231], ["W", 0.5102, 0.3431, 0.0585], ["S", 0.1784, 0.0115, 0.993], ["S", 0.1772, 0.01, 0.123], ["W", 0.6785, 0.6804, 0.058], ["S", 0.3454, 0.3445, 0.9931], ["S", 0.3451, 0.3449, 0.1235], ["W", 0.845, 0.0119, 0.0582], ["S", 0.5116, 0.678, 0.9927], ["S", 0.5122, 0.6791, 0.1237], ["W", 0.6785, 0.1777, 0.0589], ["S", 0.3448, 0.8443, 0.9929], ["S", 0.3456, 0.8452, 0.1239], ["W", 0.8473, 0.5122, 0.0587], ["S", 0.5124, 0.1783, 0.9932], ["S", 0.5107, 0.1765, 0.1231], ["W", 0.0108, 0.8439, 0.058], ["S", 0.6782, 0.5109, 0.994], ["S", 0.6789, 0.5128, 0.1219], ["W", 0.0126, 0.3441, 0.0594], ["S", 0.6785, 0.0122, 0.993], ["S", 0.6782, 0.011, 0.1237], ["Sc", 0.7993, 0.2774, 0.7572], ["O", 0.2608, 0.8406, 0.5657], ["O", 0.4357, 0.1479, 0.6638], ["O", 0.788, 0.456, 0.7856], ["O", 0.3307, 0.1103, 0.5543], ["Sc", 0.9957, 0.7203, 0.2812], ["O", 0.0966, 0.0188, 0.8548], ["O", 0.0404, 0.95, 0.445], ["O", 0.7373, 0.7356, 0.4526], ["O", 0.5413, 0.6736, 0.7463], ["Sc", 0.2943, 0.2222, 0.6098], ["Sc", 0.7539, 0.4184, 0.4899], ["O", 0.0695, 0.5744, 0.7326], ["Sc", 0.5933, 0.5882, 0.5152], ["Sc", 0.9167, 0.5027, 0.85], ["Sc", 0.4472, 0.0179, 0.728], ["O", 0.2818, 0.285, 0.4446], ["O", 0.2439, 0.586, 0.5654], ["Sc", 0.7202, 0.5567, 0.2328], ["Sc", 0.3454, 0.761, 0.5011], ["Sc", 0.0159, 0.7796, 0.4017], ["O", 0.3934, 0.2132, 0.8567], ["Sc", 0.4454, 0.0264, 0.5982], ["O", 0.1448, 0.2885, 0.5938], ["O", 0.8148, 0.0075, 0.2575], ["Lu", 0.1194, 0.3532, 0.3126], ["O", 0.5492, 0.9613, 0.6686], ["O", 0.9445, 0.3584, 0.3515], ["Sc", 0.3361, 0.4833, 0.4209], ["O", 0.5927, 0.2061, 0.4657], ["O", 0.9327, 0.2488, 0.6996], ["Sc", 0.152, 0.6681, 0.6171], ["O", 0.4923, 0.348, 0.7579], ["O", 0.8131, 0.8922, 0.6633], ["O", 0.7318, 0.9304, 0.3587], ["O", 0.9998, 0.8915, 0.5541], ["O", 0.4112, 0.3919, 0.6609], ["O", 0.3035, 0.175, 0.2413], ["Sc", 0.2801, 0.7364, 0.3023], ["Sc", 0.5716, 0.3563, 0.6815], ["O", 0.2462, 0.558, 0.3592], ["O", 0.3964, 0.8337, 0.7715], ["Sc", 0.5787, 0.3016, 0.8246], ["O", 0.7611, 0.3603, 0.686], ["O", 0.141, 0.0775, 0.6609], ["Sc", 0.6039, 0.8088, 0.4229], ["Lu", 0.9732, 0.1158, 0.6455], ["Sc", 0.4718, 0.0591, 0.397], ["O", 0.2303, 0.5278, 0.2535], ["O", 0.8348, 0.6425, 0.8778], ["Lu", 0.0565, 0.533, 0.4112], ["Sc", 0.8706, 0.9051, 0.4954], ["Sc", 0.1753, 0.9249, 0.5091], ["O", 0.2465, 0.9827, 0.7598], ["O", 0.9611, 0.7793, 0.747], ["O", 0.8769, 0.3135, 0.488], ["O", 0.0256, 0.1479, 0.3558], ["O", 0.1557, 0.7483, 0.4638], ["Lu", 0.8347, 0.7206, 0.6027], ["O", 0.5313, 0.5183, 0.254], ["Sc", 0.7578, 0.3318, 0.3033], ["Sc", 0.7445, 0.7591, 0.728], ["O", 0.098, 0.6931, 0.3491], ["Sc", 0.4368, 0.5895, 0.3003], ["O", 0.3999, 0.9402, 0.3237], ["Sc", 0.257, 0.1607, 0.8007], ["Sc", 0.4022, 0.465, 0.7369], ["O", 0.7444, 0.5443, 0.5502], ["O", 0.7275, 0.3446, 0.8851], ["Sc", 0.8861, 0.9228, 0.3075], ["O", 0.6405, 0.2148, 0.5768], ["Sc", 0.6363, 0.9812, 0.2935], ["O", 0.7133, 0.7891, 0.5552], ["O", 0.0015, 0.7118, 0.645], ["O", 0.8561, 0.729, 0.3491], ["Sc", 0.6959, 0.5737, 0.3913], ["Sc", 0.125, 0.9024, 0.6869], ["O", 0.3159, 0.3739, 0.3337], ["Sc", 0.3497, 0.5094, 0.6085], ["Sc", 0.4209, 0.2513, 0.4863], ["O", 0.5322, 0.6217, 0.3756], ["O", 0.7187, 0.1727, 0.2445], ["O", 0.4999, 0.701, 0.6295], ["O", 0.6045, 0.3222, 0.2402], ["O", 0.4538, 0.6497, 0.4786], ["Lu", 0.8486, 0.1494, 0.3948], ["Sc", 0.8902, 0.5756, 0.712], ["O", 0.4807, 0.7786, 0.2789], ["O", 0.1649, 0.4634, 0.4636], ["O", 0.4223, 0.4103, 0.5531], ["Sc", 0.2738, 0.0023, 0.2852], ["O", 0.8054, 0.8525, 0.8057], ["O", 0.8556, 0.7596, 0.243], ["O", 0.6443, 0.4124, 0.3394], ["Sc", 0.1954, 0.7625, 0.7721], ["Sc", 0.0999, 0.4032, 0.744], ["Sc", 0.965, 0.8137, 0.8325], ["Sc", 0.8157, 0.2852, 0.6205], ["O", 0.6692, 0.1418, 0.3553], ["Sc", 0.4336, 0.7486, 0.702], ["Sc", 0.6872, 0.1157, 0.5111], ["O", 0.3713, 0.1543, 0.347], ["O", 0.0762, 0.7067, 0.8396], ["O", 0.5845, 0.4446, 0.459], ["O", 0.3108, 0.0553, 0.4465], ["Sc", 0.1926, 0.12, 0.3918], ["O", 0.9807, 0.4588, 0.5943], ["O", 0.1908, 0.8099, 0.248], ["O", 0.2777, 0.5342, 0.6939], ["O", 0.0962, 0.9423, 0.3278], ["O", 0.9648, 0.3633, 0.8098], ["O", 0.8716, 0.5601, 0.4306], ["O", 0.532, 0.9326, 0.5495], ["O", 0.6003, 0.1578, 0.7786], ["O", 0.775, 0.0131, 0.4676], ["Sc", 0.0726, 0.3904, 0.5367], ["O", 0.873, 0.5193, 0.2612], ["O", 0.2646, 0.8251, 0.6794], ["Sc", 0.4566, 0.3258, 0.2972], ["O", 0.2212, 0.3221, 0.7732], ["O", 0.7196, 0.5887, 0.6826], ["Sc", 0.6493, 0.8938, 0.6062], ["O", 0.8213, 0.1105, 0.588], ["O", 0.4736, 0.8915, 0.4368], ["H", 0.2306, 0.533, 0.2132], ["H", 0.7862, 0.1454, 0.2314], ["H", 0.3089, 0.196, 0.2021], ["H", 0.6048, 0.2555, 0.2142], ["H", 0.7097, 0.2889, 0.9182], ["H", 0.7551, 0.6159, 0.9016], ["H", 0.1419, 0.0395, 0.891], ["H", 0.7349, 0.8559, 0.8284]]}, "structure_after_r2scan": {"lattice_angstrom": [[10.97, 0.0, 0.0], [-5.485, 9.5, 0.0], [0.0, 0.0, 23.954]], "sites_fractional": [["W", 0.1966, 0.6752, 0.0573], ["S", 0.8665, 0.3419, 0.9934], ["S", 0.8638, 0.3404, 0.1238], ["W", 0.363, 0.0062, 0.0566], ["S", 0.0289, 0.6728, 0.9918], ["S", 0.0304, 0.6751, 0.1234], ["W", 0.1969, 0.1744, 0.0572], ["S", 0.8625, 0.8415, 0.9917], ["S", 0.8642, 0.843, 0.1233], ["W", 0.3649, 0.5082, 0.0574], ["S", 0.0304, 0.1747, 0.992], ["S", 0.0307, 0.1736, 0.1236], ["W", 0.5301, 0.8411, 0.0571], ["S", 0.1971, 0.5075, 0.9921], ["S", 0.1981, 0.509, 0.1221], ["W", 0.5292, 0.3401, 0.0579], ["S", 0.1959, 0.007, 0.9916], ["S", 0.1959, 0.0056, 0.1221], ["W", 0.6973, 0.6764, 0.0582], ["S", 0.3642, 0.3412, 0.9918], ["S", 0.363, 0.3412, 0.1229], ["W", 0.8637, 0.008, 0.0575], ["S", 0.5311, 0.6746, 0.9918], ["S", 0.5301, 0.6758, 0.1234], ["W", 0.6971, 0.1741, 0.0577], ["S", 0.363, 0.84, 0.9912], ["S", 0.3638, 0.8411, 0.1228], ["W", 0.8644, 0.5079, 0.0583], ["S", 0.5301, 0.1745, 0.992], ["S", 0.5285, 0.1713, 0.1222], ["W", 0.0284, 0.8399, 0.0571], ["S", 0.6964, 0.508, 0.9936], ["S", 0.6969, 0.5084, 0.1236], ["W", 0.0309, 0.3404, 0.0581], ["S", 0.6973, 0.0082, 0.9917], ["S", 0.6964, 0.0071, 0.123], ["Sc", 0.7974, 0.2805, 0.7548], ["O", 0.256, 0.8465, 0.5652], ["O", 0.427, 0.1517, 0.6652], ["O", 0.7803, 0.4589, 0.782], ["O", 0.3171, 0.1123, 0.5543], ["Sc", 0.9923, 0.7123, 0.2787], ["O", 0.0954, 0.03, 0.8561], ["O", 0.0355, 0.9478, 0.4428], ["O", 0.7275, 0.7371, 0.4513], ["O", 0.5427, 0.6797, 0.7488], ["Sc", 0.2887, 0.228, 0.6112], ["Sc", 0.7461, 0.424, 0.4905], ["O", 0.0647, 0.5807, 0.737], ["Sc", 0.5841, 0.5905, 0.5161], ["Sc", 0.9132, 0.5132, 0.8456], ["Sc", 0.4411, 0.0223, 0.7289], ["O", 0.276, 0.2781, 0.4444], ["O", 0.2475, 0.5971, 0.5652], ["Sc", 0.7068, 0.5423, 0.2435], ["Sc", 0.3459, 0.769, 0.5032], ["Sc", 0.014, 0.7782, 0.3998], ["O", 0.3951, 0.2147, 0.8594], ["Sc", 0.4352, 0.0293, 0.5999], ["O", 0.1402, 0.298, 0.597], ["O", 0.8019, 0.9901, 0.2547], ["Lu", 0.111, 0.3477, 0.3128], ["O", 0.5392, 0.9622, 0.6698], ["O", 0.937, 0.3518, 0.3533], ["Sc", 0.3246, 0.4752, 0.4225], ["O", 0.5959, 0.212, 0.4608], ["O", 0.9395, 0.2507, 0.7079], ["Sc", 0.1529, 0.6787, 0.6197], ["O", 0.4837, 0.3469, 0.7608], ["O", 0.8098, 0.8955, 0.6631], ["O", 0.7231, 0.9221, 0.3568], ["O", 0.9922, 0.8927, 0.5518], ["O", 0.408, 0.3967, 0.6634], ["O", 0.289, 0.1651, 0.2408], ["Sc", 0.2739, 0.7297, 0.3016], ["Sc", 0.5671, 0.3587, 0.6846], ["O", 0.2414, 0.5546, 0.3602], ["O", 0.3919, 0.8395, 0.7734], ["Sc", 0.5786, 0.3045, 0.8257], ["O", 0.7567, 0.3599, 0.6819], ["O", 0.1329, 0.0841, 0.6616], ["Sc", 0.5906, 0.7982, 0.42], ["Lu", 0.966, 0.1263, 0.6475], ["Sc", 0.4687, 0.0574, 0.3958], ["O", 0.2209, 0.5215, 0.2541], ["O", 0.8292, 0.65, 0.8756], ["Lu", 0.0561, 0.5347, 0.4111], ["Sc", 0.8653, 0.9083, 0.4935], ["Sc", 0.1686, 0.926, 0.5088], ["O", 0.2414, 0.9908, 0.7617], ["O", 0.9568, 0.7814, 0.7477], ["O", 0.8597, 0.3284, 0.5162], ["O", 0.0178, 0.1369, 0.3508], ["O", 0.1544, 0.7468, 0.4623], ["Lu", 0.8296, 0.729, 0.6028], ["O", 0.5095, 0.5032, 0.2493], ["Sc", 0.7535, 0.3249, 0.3026], ["Sc", 0.7453, 0.7625, 0.7282], ["O", 0.0926, 0.6875, 0.3471], ["Sc", 0.4268, 0.5803, 0.2994], ["O", 0.3931, 0.9315, 0.3243], ["Sc", 0.2605, 0.1717, 0.8027], ["Sc", 0.4017, 0.4718, 0.7397], ["O", 0.7395, 0.5503, 0.5506], ["O", 0.7318, 0.358, 0.8862], ["Sc", 0.8813, 0.9145, 0.3059], ["O", 0.6118, 0.2107, 0.5736], ["Sc", 0.6285, 0.972, 0.2904], ["O", 0.7063, 0.7952, 0.5538], ["O", 0.9998, 0.7236, 0.6448], ["O", 0.8512, 0.7262, 0.3487], ["Sc", 0.6901, 0.5737, 0.3914], ["Sc", 0.1187, 0.9107, 0.689], ["O", 0.3051, 0.3652, 0.3343], ["Sc", 0.3474, 0.516, 0.6126], ["Sc", 0.4162, 0.2474, 0.4865], ["O", 0.5237, 0.6148, 0.3744], ["O", 0.7235, 0.171, 0.2427], ["O", 0.4987, 0.7058, 0.6324], ["O", 0.5931, 0.3047, 0.2414], ["O", 0.4422, 0.6478, 0.4766], ["Lu", 0.8399, 0.135, 0.3894], ["Sc", 0.8883, 0.5755, 0.708], ["O", 0.4732, 0.7703, 0.2776], ["O", 0.1437, 0.4424, 0.4636], ["O", 0.4165, 0.418, 0.5551], ["Sc", 0.2701, 0.9955, 0.2847], ["O", 0.8044, 0.8616, 0.8057], ["O", 0.8463, 0.7468, 0.2433], ["O", 0.6454, 0.4308, 0.3295], ["Sc", 0.191, 0.7711, 0.7738], ["Sc", 0.0997, 0.41, 0.7492], ["Sc", 0.9643, 0.8251, 0.8324], ["Sc", 0.8039, 0.3005, 0.6075], ["O", 0.6616, 0.1363, 0.3516], ["Sc", 0.4341, 0.7542, 0.7057], ["Sc", 0.6723, 0.1124, 0.5097], ["O", 0.3688, 0.1503, 0.3462], ["O", 0.0735, 0.7181, 0.8418], ["O", 0.5751, 0.4461, 0.4592], ["O", 0.309, 0.0537, 0.4463], ["Sc", 0.1881, 0.1161, 0.3904], ["O", 0.9952, 0.4758, 0.6072], ["O", 0.1883, 0.8054, 0.246], ["O", 0.2775, 0.5425, 0.6971], ["O", 0.093, 0.9349, 0.327], ["O", 0.9571, 0.3692, 0.8116], ["O", 0.8661, 0.5567, 0.4296], ["O", 0.524, 0.9336, 0.5509], ["O", 0.5985, 0.1631, 0.7783], ["O", 0.7878, 0.0352, 0.4686], ["Sc", 0.0752, 0.4051, 0.5428], ["O", 0.8715, 0.5094, 0.2601], ["O", 0.2588, 0.8345, 0.6815], ["Sc", 0.4428, 0.317, 0.295], ["O", 0.2244, 0.3349, 0.7788], ["O", 0.7159, 0.5912, 0.6825], ["Sc", 0.6442, 0.8995, 0.608], ["O", 0.8053, 0.1155, 0.5934], ["O", 0.4827, 0.9024, 0.4394], ["H", 0.2249, 0.5287, 0.2139], ["H", 0.79, 0.142, 0.2304], ["H", 0.2978, 0.1887, 0.2019], ["H", 0.5981, 0.2417, 0.2147], ["H", 0.7266, 0.2884, 0.9119], ["H", 0.7369, 0.6206, 0.8899], ["H", 0.1454, 0.0497, 0.8912], ["H", 0.7318, 0.8645, 0.8272]]}, "definitions": "The barrier for holes is the channel's valence edge less the insulator's, and that for electrons is the insulator's conduction edge less the channel's. By our own rule, the glass's valence edge passes over one filled level for every 20 anions, which in oxides usually puts it 0.2 to 0.7 eV under the highest, and with nitrogen can put it further. Its conduction edge passes over up to as many empty levels that are spread over fewer than ten atoms.", "run_times": ["r²SCAN and HSE06 on the channel in our DFT code, 2 runs (3 to 12 atoms): 22 to 28 s each on 16 vCPUs (AMD EPYC, Intel Xeon).", "melt, quench and vibrations of the glass with PET-MAD, 6 runs (105 atoms): 1,965 to 2,564 s each on 4 vCPUs (AMD EPYC).", "r²SCAN relaxation of the glass in our DFT code, 6 runs (105 atoms): 115 to 315 s each on 16 vCPUs (AMD EPYC).", "levels of the glass in our DFT code, once with HSE06 and twice with dielectric-dependent PBE0, 6 runs (105 atoms): 266 to 938 s each on 16 vCPUs (AMD EPYC, Intel Xeon).", "melt and quench of the film with PET-MAD, 16 runs (132 atoms): 1,989 to 4,510 s each on 4 vCPUs (AMD EPYC).", "relaxation of the sheet on the film with PET-MAD and D3, 16 runs (168 atoms): 335 to 875 s each on 4 vCPUs (AMD EPYC, Intel Xeon).", "r²SCAN+rVV10 relaxation of the stack in our DFT code, 16 runs (168 atoms): 76 to 1,269 s each on 16 vCPUs (AMD EPYC, Intel Xeon)."]}